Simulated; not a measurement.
{"formula": "La6PtGa2", "space_group": "P-62m", "property": "optical response and colour of a metal", "method": {"name": "r²SCAN", "program": "dft", "known_error": "In our tests on 21 metals, its reflectance near 633 nm missed the measured one by 4 percentage points in the median, but by 19 to 28 in copper, TiN and AuAl₂, and in an earlier test by 38 in VN."}, "notes": ["The spectrum is that of independent particles, without local fields or spin–orbit coupling. The free electrons' damping isn't calculated, but taken as 0.1 eV. The transitions between bands are smeared by 0.1 eV, and their lifetimes, which would smooth peaks and dips, are left out.", "A reflectance is a flat surface's at normal incidence, and the colour is that of its mirror reflection in daylight. They and ε are means over polarisations. The film is free-standing and has that mean ε, and the sunlight is AM1.5G. The sphere is far smaller than the wavelength, and a value for a range is a mean over photon energy.", "r²SCAN misplaces the f levels of La, so the transitions from or to them are unreliable.", "The lowest plasmon is taken as the first energy at which ε₁ rises through zero with an ε₂ under 2, or under 5 if that zero is sharp. The strongest peak of energy loss can lie far higher. Over 8 eV ε₁ often grazes zero, so the plasmon can be many eV wide, and another zero could have counted. Its energy hasn't been tested against measurement."], "structure": {"cell": {"a": 8.167, "c": 4.614}, "sites": [["La", "3f", 0.4248, 0, 0], ["La", "3g", 0.7512, 0, 0.5], ["Pt", "1a", 0, 0, 0], ["Ga", "2d", "1/3", "2/3", 0.5]], "relaxed_in": "r²SCAN", "starting_structure": "a calculated one from the Alexandria database"}, "values": {"unscreened_plasma_energy_of_free_electrons_eV": 1.78, "polarisation_of_plasmon_and_onset": "none, as they are those of the mean ε", "lowest_plasmon_eV": 11.25, "interband_onset_eV": null, "reflectance_percent": {"450 nm": 57, "550 nm": 61, "633 nm": 61, "650 nm": 62}, "permittivity_at_633_nm": {"ε1": -7.2, "ε2": 20}, "interband_ε2": {"0.5 eV": 108, "0.75 eV": 68, "1 eV": 49, "1.25 eV": 38, "1.5 eV": 31, "2 eV": 19, "3 eV": 8.2, "5 eV": 6.4}, "plasmonic_quality_−ε1/ε2_at_633_nm": 0.37, "colour_CIELAB": {"L*": 82, "a*": -1, "b*": 3, "C*": 3}, "sunlight_absorbed_by_an_opaque_piece_percent": 36, "daylight_through_a_10_nm_film_percent": 24, "width_of_hyperbolic_range_eV": 0.0, "absorption_of_a_small_sphere_in_water_um2_per_um3": {"400 to 700 nm": 20, "700 to 1350 nm": 4.3}, "mean_interband_ε2_from_800_to_2500_nm": 55}, "ground_state": {"method": "r²SCAN", "program": "dft", "energy_above_hull_meV_per_atom": 31, "magnetic_order": "none"}, "notes_on_the_results": {"notes": ["With the transitions between bands, the lowest plasmon lies at 11.25 eV, where the mean ε₁ rises through zero and ε₂, with the free electrons' part, is 0.69.", "The mean ε₂ of the transitions between bands is already over 1 at 0.3 eV, the lowest energy that is looked at, so no onset is given. A clear window, in which it stays under 1 just above the plasmon, is looked for only where the plasmon lies under 5 eV.", "At 633 nm, depending on the polarisation, it reflects 63% across c and 58% along c, a contrast of 4 points by the unrounded values.", "The absorption of a small sphere of it in water has no strong, clear peak between 0.5 and 5 eV, but rises to 85 μm² per μm³ by 5 eV. The sphere's plasmon needs ε₁ near −3.5 and a small ε₂.", "From 3.25 eV to 4.33 eV, ε₁ is negative for one polarisation and positive for another, and that is the widest of several such stretches. But to count as hyperbolic it has to be larger in size than ε₂ in both, and no such range is 0.05 eV wide. Within that stretch it comes nearest at 3.96 eV, where ε is −2.4 + 7.5i across c and 2.3 + 8.6i along c."]}, "run_times": {"this_property": ["r²SCAN single point with independent-particle optics (9 atoms, 270 k-points, 208 bands, k·p interpolation between the k-points): 98 s on 4 vCPUs (AMD EPYC)."]}}